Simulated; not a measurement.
{"formula": "LaInBi3", "space_group": "P2_1/m", "property": "electric field gradients and quadrupole couplings", "method": {"name": "r²SCAN+rVV10", "program": "dft", "known_error": "In our tests on 74 crystals, 83 quadrupole couplings of various elements lay typically 10% from the measured ones, and within 25% four times in five, though small ones can be far off."}, "notes": ["The gradients are for atoms at rest. Vzz is the tensor's principal value of largest size. A coupling is the size of eQVzz/h, for the isotope's tabulated quadrupole moment Q (Stone, IAEA, INDC(NDS)-0833, 2021, and for Bi arXiv:2503.19488). A site's number counts its element's sites in the structure's order. The gradients are calculated with harder PAW data than usual, which can change the gradients at elements other than Bi by about a tenth.", "Spin–orbit coupling is left out, which can move the gradients at and beside In and Bi. In our tests it moved some heavy elements' by next to nothing, and Bi's in Bi₂Se₃ by over half."], "caution": "Some of these results are doubtful; see the notes after them.", "values": {"sites": {"La": {"Vzz_1e21_V_per_m2": 3.33, "asymmetry": 0.76, "isotope": "139La", "quadrupole_coupling_size_MHz": 16.6, "highest_NQR_line_MHz": 3.34}, "In": {"Vzz_1e21_V_per_m2": 7.22, "asymmetry": 0.69, "isotope": "115In", "quadrupole_coupling_size_MHz": 135, "highest_NQR_line_MHz": 21.6}, "Bi1": {"Vzz_1e21_V_per_m2": -91.1, "asymmetry": 0.38, "Vzz_axis": "at 82° to its shortest bond (to Bi)", "isotope": "209Bi", "quadrupole_coupling_size_MHz": 929, "highest_NQR_line_MHz": 153}, "Bi2": {"Vzz_1e21_V_per_m2": -41.9, "asymmetry": 0.1, "Vzz_axis": "towards a neighbouring La", "isotope": "209Bi", "quadrupole_coupling_size_MHz": 428, "highest_NQR_line_MHz": 71.3}, "Bi3": {"Vzz_1e21_V_per_m2": 103, "asymmetry": 0.48, "Vzz_axis": "towards a neighbouring Bi", "isotope": "209Bi", "quadrupole_coupling_size_MHz": 1051, "highest_NQR_line_MHz": 172}}}, "structure": {"cell": {"a": 6.194, "b": 6.709, "c": 8.009, "beta": 104.19}, "sites": [["La", "2e", 0.2273, 0.25, 0.3723], ["In", "2e", 0.372, 0.25, 0.8128], ["Bi", "2a", 0, 0, 0], ["Bi", "2e", 0.6666, 0.25, 0.1828], ["Bi", "2e", 0.7988, 0.25, 0.5891]], "relaxed_in": "r²SCAN+rVV10", "starting_structure": "a calculated one from the Alexandria database"}, "ground_state": {"method": "r²SCAN+rVV10", "program": "dft", "energy_above_hull_meV_per_atom": 122, "magnetic_order": "none"}, "notes_on_the_results": {"notes": ["By Löwdin's projections, Bi1's p orbital along the axis of Vzz holds 1.28 electrons, and the two across it 0.93 each on average; Bi2's p orbital along the axis of Vzz holds 1.20 electrons, and the two across it 1.06 each on average; Bi3's p orbital along the axis of Vzz holds 0.86 electrons, and the two across it 1.29 each on average. These counts move charge from anions to cations, so they compare only between sites with like neighbours, and to about 0.03 electron. In our tests such counts followed large changes of a gradient, but not always those of about 10%.", "At La and In, a coarser mesh of k-points may change the gradient by up to a quarter, or by 0.04 × 10²¹ V/m² where it is small."]}, "run_times": {"this_property": ["r²SCAN+rVV10 single point with electric field gradients, 2 runs (10 atoms, 800 eV cutoff): 56 s (576 k-points) and 97 s (1,232 k-points) on 16 vCPUs (AMD EPYC).", "r²SCAN+rVV10 single point (10 atoms, 280 k-points): 22 s on 16 vCPUs (Intel Xeon).", "Together these used 47 vCPU-minutes."]}}